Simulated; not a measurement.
{"formula": "Fe2MnGa", "space_group": "Fm-3m", "property": "relaxed structure and ground state", "method": {"name": "vdW-DF3-opt2", "program": "VASP 6.6.1", "in_general": "The crystal is relaxed with density functional theory in VASP, a plane-wave PAW code, using vdW-DF3-opt2, a nonlocal van der Waals functional, with spin. DFT starts from a learned potential's guess (PET-MAD or PET-OMat) where that lies near the starting structure, and from the starting structure too where the guess goes far. A few collinear magnetic orders are tried wherever a moment survives, and the relaxation keeps the starting symmetry unless such an order lowers it. All this is at 0 K, for perfectly ordered crystals, without zero-point energy, spin–orbit coupling or a Hubbard U. VASP gives the energies, forces and stresses, and our own optimiser moves the atoms and the cell, with the stress corrected for the finite cutoff.", "caveats": ["This functional's exchange is a GGA's, which makes a magnetic insulator's gap far too narrow, or closes it. In our test rev-vdW-DF2 gave NiCl₂ 1.0 eV, where HSE06 gave 4.2."]}, "notes": ["This functional's exchange is a GGA's, which makes a magnetic insulator's gap far too narrow, or closes it. In our test rev-vdW-DF2 gave NiCl₂ 1.0 eV, where HSE06 gave 4.2."], "structure": {"cell": {"a": 5.643}, "sites": [["Fe", "8c", 0.25, 0.25, 0.25], ["Mn", "4a", 0, 0, 0], ["Ga", "4b", 0.5, 0.5, 0.5]], "relaxed_in": "vdW-DF3-opt2", "starting_structure": "a calculated one from the Materials Project", "before_relaxation": {"space_group": "Fm-3m", "cell": {"a": 5.693}, "sites": [["Fe", "8c", 0.25, 0.25, 0.25], ["Mn", "4a", 0, 0, 0], ["Ga", "4b", 0.5, 0.5, 0.5]]}}, "values": {"volume_Å3_per_atom": 11.23, "density_g_per_cm3": 8.74, "formation_energy_eV_per_atom": -0.092, "band_gap_eV": 0.0, "magnetic_order": "antiferromagnetic", "net_spin_moment_μB_per_formula_unit": 0.0, "largest_atomic_spin_moment_μB": 2.24}, "notes_on_the_results": {"notes": ["Relaxed Fe₂MnGa: space group Fm-3m, 4 atoms in the primitive cell, 11.23 Å³ per atom, 8.74 g/cm³", "Neighbours: Fe has 4 Ga at 2.44 Å, 4 Mn at 2.44 Å and 6 Fe at 2.82 Å. Mn has 8 Fe at 2.44 Å and 6 Ga at 2.82 Å. Ga has 8 Fe at 2.44 Å and 6 Mn at 2.82 Å. The shortest Mn–Mn distance is 3.99 Å and Ga–Ga 3.99 Å.", "Formation energy: −0.092 eV per atom, from ferromagnetic bcc Fe (space group Im-3m), antiferromagnetic fcc Mn (space group Fm-3m, not its usual form) and α-Ga (space group Cmce).", "Magnetism: antiferromagnetic, with no net moment. Spins are opposed in half of the Mn–Mn pairs at 3.99 Å and in all at 5.64 Å. The spins form alternating (111) layers, 3.3 Å apart. The moments within atomic spheres, whose radii are about 0.4 of each atom's shortest bond and so grow with it, are Mn ±2.24 μB.", "This is the lowest state found from 13 collinear starts. On the structure relaxed from parallel spins, rougher runs with fewer k-points give the states these energies in meV per Mn, by the share of Mn–Mn pairs that are opposed: this order (half at 3.99 Å), −24; 2/3 at 3.99 Å, −23; parallel, 0; no moments, +648. With each relaxed and with the full k-points, this state lies 24 meV per Mn below parallel spins.", "Band gap (vdW-DF3-opt2): none, so it is a metal. The density of states at the Fermi level, averaged over about 0.1 eV, is 0.30 per eV per atom."]}, "run_times": {"this_calculation": ["The learned potential PET-OMat, first guess at the structure, which DFT may not use (4 atoms): 9 s on 4 vCPUs (AMD EPYC).", "VASP, vdW-DF3-opt2 single point, 17 runs: from 26 s (4 atoms, 8×8×8 k-mesh, light settings) to 5.3 min (8 atoms, 1,372 k-points, spin-polarised) on 16 vCPUs, summing to 30 min.", "The learned potential PET-OMat, finite-difference Hessian to precondition DFT's relaxation, 7 runs: from 8 s (4 atoms) to 10 s (8 atoms) on 4 vCPUs (Intel Xeon), summing to 61 s.", "VASP, vdW-DF3-opt2 relaxation, 8 runs: from 49 s (4 atoms, 432 k-points, 2 steps) to 13 min (8 atoms, 1,372 k-points, spin-polarised, 3 steps) on 16 vCPUs, summing to 34 min.", "VASP, vdW-DF3-opt2 single point with band energies (8 atoms, 1,372 k-points, bands at 676 k-points, spin-polarised): 22 min on 16 vCPUs (Intel Xeon).", "Together these used 23 vCPU-hours."]}}